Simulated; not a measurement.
{"formula": "Sr7Mn4O15", "space_group": "P2_1/c", "property": "infrared spectrum", "method": {"name": "r²SCAN+U (U = 1.7 eV on Mn), from the harmonic vibrations at Γ and the Born charges, with those charges from Berry phases, and with the electronic permittivity in HSE06", "program": "dft", "known_error": "In our tests of r²SCAN on 200 measured infrared and Raman lines of 41 crystals, half of the frequencies were within 1.6% and nine in ten within 7%, soft ones worst, but no intensity was compared with a measurement; none of those tests was on a magnet."}, "notes": ["In our tests HSE06's electronic permittivity was 5% below the measured one in MnO, and 7 to 25% below PBEsol+U's in four oxides.", "By symmetry, the optical modes are 36Ag + 36Bg, seen in Raman spectra alone; and 41Au + 40Bu, seen in infrared spectra alone.", "Only a few kinds of bond are examined in naming a mode's motion, so it may also stretch others.", "The lines are at their harmonic, transverse frequencies. Stability away from Γ wasn't calculated. Intensities are areas, averaged over directions and for a mole of the formula as it's written. A relative one has the largest as 100, and is null where symmetry forbids the line. Brackets give the direction of the field that is absorbed. Only the main shares of the kinetic energy are given.", "The remaining notes are on the crystal's structure and ground state.", "In our tests on oxides, the gap in r²SCAN with a U missed measured ones by 0.5 eV on average, and was about as often too wide as too narrow.", "r²SCAN+U can choose the wrong magnetic order, or give one to a crystal that really has none."], "structure": {"cell": {"a": 6.821, "b": 9.629, "c": 10.378, "beta": 91.85}, "sites": [["Sr", "2a", 0, 0, 0], ["Sr", "4e", 0.1493, 0.1497, 0.303], ["Sr", "4e", 0.3223, 0.0026, 0.6677], ["Sr", "4e", 0.4982, 0.6859, 0.4655], ["Mn", "4e", 0.0758, 0.666, 0.9259], ["Mn", "4e", 0.2784, 0.6693, 0.7212], ["O", "2c", 0, 0, 0.5], ["O", "4e", 0.007, 0.6008, 0.7537], ["O", "4e", 0.1629, 0.245, 0.5479], ["O", "4e", 0.1784, 0.6754, 0.3377], ["O", "4e", 0.1831, 0.7246, 0.083], ["O", "4e", 0.3372, 0.5818, 0.8842], ["O", "4e", 0.3396, 0.5185, 0.6237], ["O", "4e", 0.476, 0.2473, 0.7879]], "relaxed_in": "r²SCAN+U (U = 1.7 eV on Mn)", "starting_structure": "a calculated one from the Materials Project"}, "values": {"infrared_active_lines": 81, "strongest_line_cm-1": 380, "its_intensity_km_per_mol": 3621, "total_intensity_km_per_mol": 23058, "highest_polar_longitudinal_frequency_cm-1": 822, "lines": [{"frequency_cm-1": 61, "symmetry": "Bu (⊥ b)", "relative_intensity": 1, "raman_active": false, "kinetic_energy": "Sr 60%, O 38%"}, {"frequency_cm-1": 66, "symmetry": "Ag", "relative_intensity": null, "raman_active": true, "kinetic_energy": "Sr 74%, O 20%"}, {"frequency_cm-1": 71, "symmetry": "Au (∥ b)", "relative_intensity": 0, "raman_active": false, "kinetic_energy": "Sr 88%"}, {"frequency_cm-1": 73, "symmetry": "Bu (⊥ b)", "relative_intensity": 3, "raman_active": false, "kinetic_energy": "Sr 71%, O 20%"}, {"frequency_cm-1": 79, "symmetry": "Au (∥ b)", "relative_intensity": 0, "raman_active": false, "kinetic_energy": "Sr 91%"}, {"frequency_cm-1": 86, "symmetry": "Ag", "relative_intensity": null, "raman_active": true, "kinetic_energy": "Sr 75%"}, {"frequency_cm-1": 86, "symmetry": "Bg", "relative_intensity": null, "raman_active": true, "kinetic_energy": "Sr 98%"}, {"frequency_cm-1": 94, "symmetry": "Bu (⊥ b)", "relative_intensity": 1, "raman_active": false, "kinetic_energy": "Sr 74%, O 25%"}, {"frequency_cm-1": 94, "symmetry": "Au (∥ b)", "relative_intensity": 0, "raman_active": false, "kinetic_energy": "Sr 95%"}, {"frequency_cm-1": 94, "symmetry": "Ag", "relative_intensity": null, "raman_active": true, "kinetic_energy": "Sr 58%, O 22%, Mn 20%"}, {"frequency_cm-1": 98, "symmetry": "Bg", "relative_intensity": null, "raman_active": true, "kinetic_energy": "Sr 86%"}, {"frequency_cm-1": 101, "symmetry": "Bu (⊥ b)", "relative_intensity": 2, "raman_active": false, "kinetic_energy": "Sr 74%, O 18%"}, {"frequency_cm-1": 101, "symmetry": "Ag", "relative_intensity": null, "raman_active": true, "kinetic_energy": "Sr 79%"}, {"frequency_cm-1": 103, "symmetry": "Au (∥ b)", "relative_intensity": 0, "raman_active": false, "kinetic_energy": "Sr 85%"}, {"frequency_cm-1": 106, "symmetry": "Au (∥ b)", "relative_intensity": 6, "raman_active": false, "kinetic_energy": "Sr 72%, O 19%"}, {"frequency_cm-1": 109, "symmetry": "Bu (⊥ b)", "relative_intensity": 2, "raman_active": false, "kinetic_energy": "Sr 87%"}, {"frequency_cm-1": 115, "symmetry": "Au (∥ b)", "relative_intensity": 0, "raman_active": false, "kinetic_energy": "Sr 84%"}, {"frequency_cm-1": 116, "symmetry": "Bg", "relative_intensity": null, "raman_active": true, "kinetic_energy": "Sr 90%"}, {"frequency_cm-1": 119, "symmetry": "Ag", "relative_intensity": null, "raman_active": true, "kinetic_energy": "Sr 91%"}, {"frequency_cm-1": 122, "symmetry": "Au (∥ b)", "relative_intensity": 0, "raman_active": false, "kinetic_energy": "Sr 53%, O 39%"}, {"frequency_cm-1": 124, "symmetry": "Bu (⊥ b)", "relative_intensity": 1, "raman_active": false, "kinetic_energy": "Sr 91%"}, {"frequency_cm-1": 125, "symmetry": "Bg", "relative_intensity": null, "raman_active": true, "kinetic_energy": "Sr 89%"}, {"frequency_cm-1": 128, "symmetry": "Au (∥ b)", "relative_intensity": 3, "raman_active": false, "kinetic_energy": "Sr 83%"}, {"frequency_cm-1": 131, "symmetry": "Bu (⊥ b)", "relative_intensity": 6, "raman_active": false, "kinetic_energy": "Sr 76%, O 19%"}, {"frequency_cm-1": 133, "symmetry": "Ag", "relative_intensity": null, "raman_active": true, "kinetic_energy": "Sr 84%"}, {"frequency_cm-1": 133, "symmetry": "Bg", "relative_intensity": null, "raman_active": true, "kinetic_energy": "Sr 91%"}, {"frequency_cm-1": 137, "symmetry": "Ag", "relative_intensity": null, "raman_active": true, "kinetic_energy": "Sr 76%"}, {"frequency_cm-1": 138, "symmetry": "Au (∥ b)", "relative_intensity": 4, "raman_active": false, "kinetic_energy": "Sr 53%, O 39%"}, {"frequency_cm-1": 140, "symmetry": "Bg", "relative_intensity": null, "raman_active": true, "kinetic_energy": "Sr 74%, O 21%"}, {"frequency_cm-1": 143, "symmetry": "Bu (⊥ b)", "relative_intensity": 0, "raman_active": false, "kinetic_energy": "Sr 83%"}, {"frequency_cm-1": 148, "symmetry": "Au (∥ b)", "relative_intensity": 0, "raman_active": false, "kinetic_energy": "Sr 82%"}, {"frequency_cm-1": 152, "symmetry": "Bg", "relative_intensity": null, "raman_active": true, "kinetic_energy": "Sr 72%, O 21%"}, {"frequency_cm-1": 153, "symmetry": "Bu (⊥ b)", "relative_intensity": 9, "raman_active": false, "kinetic_energy": "Sr 72%, O 20%"}, {"frequency_cm-1": 156, "symmetry": "Bg", "relative_intensity": null, "raman_active": true, "kinetic_energy": "Sr 52%, O 35%"}, {"frequency_cm-1": 159, "symmetry": "Au (∥ b)", "relative_intensity": 0, "raman_active": false, "kinetic_energy": "Sr 63%, O 24%"}, {"frequency_cm-1": 162, "symmetry": "Ag", "relative_intensity": null, "raman_active": true, "kinetic_energy": "Sr 85%"}, {"frequency_cm-1": 163, "symmetry": "Bu (⊥ b)", "relative_intensity": 9, "raman_active": false, "kinetic_energy": "Sr 54%, O 29%, Mn 16%"}, {"frequency_cm-1": 166, "symmetry": "Bu (⊥ b)", "relative_intensity": 0, "raman_active": false, "kinetic_energy": "Sr 58%, O 34%"}, {"frequency_cm-1": 166, "symmetry": "Au (∥ b)", "relative_intensity": 0, "raman_active": false, "kinetic_energy": "Sr 79%"}, {"frequency_cm-1": 167, "symmetry": "Bg", "relative_intensity": null, "raman_active": true, "kinetic_energy": "Sr 47%, O 33%, Mn 20%"}, {"frequency_cm-1": 172, "symmetry": "Ag", "relative_intensity": null, "raman_active": true, "kinetic_energy": "O 47%, Sr 41%"}, {"frequency_cm-1": 175, "symmetry": "Bu (⊥ b)", "relative_intensity": 2, "raman_active": false, "kinetic_energy": "Sr 62%, O 27%"}, {"frequency_cm-1": 178, "symmetry": "Ag", "relative_intensity": null, "raman_active": true, "kinetic_energy": "Sr 74%, O 17%"}, {"frequency_cm-1": 179, "symmetry": "Bg", "relative_intensity": null, "raman_active": true, "kinetic_energy": "Sr 60%, O 34%"}, {"frequency_cm-1": 180, "symmetry": "Au (∥ b)", "relative_intensity": 16, "raman_active": false, "kinetic_energy": "Sr 62%, O 24%"}, {"frequency_cm-1": 183, "symmetry": "Au (∥ b)", "relative_intensity": 4, "raman_active": false, "kinetic_energy": "Sr 48%, O 37%, Mn 15%"}, {"frequency_cm-1": 183, "symmetry": "Bg", "relative_intensity": null, "raman_active": true, "kinetic_energy": "Sr 63%, O 26%"}, {"frequency_cm-1": 184, "symmetry": "Bu (⊥ b)", "relative_intensity": 0, "raman_active": false, "kinetic_energy": "Sr 90%"}, {"frequency_cm-1": 186, "symmetry": "Ag", "relative_intensity": null, "raman_active": true, "kinetic_energy": "Sr 61%, O 31%"}, {"frequency_cm-1": 188, "symmetry": "Bu (⊥ b)", "relative_intensity": 8, "raman_active": false, "kinetic_energy": "Sr 46%, O 45%"}, {"frequency_cm-1": 201, "symmetry": "Ag", "relative_intensity": null, "raman_active": true, "kinetic_energy": "O 57%, Sr 29%"}, {"frequency_cm-1": 204, "symmetry": "Au (∥ b)", "relative_intensity": 2, "raman_active": false, "kinetic_energy": "O 49%, Sr 26%, Mn 24%"}, {"frequency_cm-1": 208, "symmetry": "Au (∥ b)", "relative_intensity": 3, "raman_active": false, "kinetic_energy": "O 81%"}, {"frequency_cm-1": 209, "symmetry": "Bu (⊥ b)", "relative_intensity": 10, "raman_active": false, "kinetic_energy": "O 54%, Sr 35%"}, {"frequency_cm-1": 209, "symmetry": "Ag", "relative_intensity": null, "raman_active": true, "kinetic_energy": "O 57%, Sr 30%"}, {"frequency_cm-1": 212, "symmetry": "Bg", "relative_intensity": null, "raman_active": true, "kinetic_energy": "O 51%, Mn 35%"}, {"frequency_cm-1": 223, "symmetry": "Au (∥ b)", "relative_intensity": 1, "raman_active": false, "kinetic_energy": "O 71%, Sr 18%"}, {"frequency_cm-1": 226, "symmetry": "Bu (⊥ b)", "relative_intensity": 11, "raman_active": false, "kinetic_energy": "O 63%, Mn 25%"}, {"frequency_cm-1": 228, "symmetry": "Au (∥ b)", "relative_intensity": 0, "raman_active": false, "kinetic_energy": "O 69%, Mn 20%"}, {"frequency_cm-1": 230, "symmetry": "Bu (⊥ b)", "relative_intensity": 7, "raman_active": false, "kinetic_energy": "O 73%"}, {"frequency_cm-1": 230, "symmetry": "Bg", "relative_intensity": null, "raman_active": true, "kinetic_energy": "O 53%, Mn 32%"}, {"frequency_cm-1": 239, "symmetry": "Ag", "relative_intensity": null, "raman_active": true, "kinetic_energy": "O 62%, Mn 23%, Sr 15%"}, {"frequency_cm-1": 242, "symmetry": "Bg", "relative_intensity": null, "raman_active": true, "kinetic_energy": "O 52%, Mn 26%, Sr 22%"}, {"frequency_cm-1": 244, "symmetry": "Ag", "relative_intensity": null, "raman_active": true, "kinetic_energy": "O 80%"}, {"frequency_cm-1": 256, "symmetry": "Bu (⊥ b)", "relative_intensity": 4, "raman_active": false, "kinetic_energy": "O 71%, Mn 24%"}, {"frequency_cm-1": 268, "symmetry": "Ag", "relative_intensity": null, "raman_active": true, "kinetic_energy": "O 82%, Mn 16%"}, {"frequency_cm-1": 274, "symmetry": "Au (∥ b)", "relative_intensity": 0, "raman_active": false, "kinetic_energy": "O 89%"}, {"frequency_cm-1": 275, "symmetry": "Bg", "relative_intensity": null, "raman_active": true, "kinetic_energy": "O 81%, Mn 16%"}, {"frequency_cm-1": 276, "symmetry": "Bg", "relative_intensity": null, "raman_active": true, "kinetic_energy": "O 91%"}, {"frequency_cm-1": 284, "symmetry": "Ag", "relative_intensity": null, "raman_active": true, "kinetic_energy": "O 74%, Mn 24%"}, {"frequency_cm-1": 289, "symmetry": "Au (∥ b)", "relative_intensity": 0, "raman_active": false, "kinetic_energy": "O 52%, Mn 41%"}, {"frequency_cm-1": 292, "symmetry": "Bg", "relative_intensity": null, "raman_active": true, "kinetic_energy": "O 48%, Mn 46%"}, {"frequency_cm-1": 293, "symmetry": "Bu (⊥ b)", "relative_intensity": 1, "raman_active": false, "kinetic_energy": "O 58%, Mn 38%"}, {"frequency_cm-1": 300, "symmetry": "Au (∥ b)", "relative_intensity": 2, "raman_active": false, "kinetic_energy": "Mn 53%, O 46%"}, {"frequency_cm-1": 301, "symmetry": "Bu (⊥ b)", "relative_intensity": 4, "raman_active": false, "kinetic_energy": "O 68%, Mn 30%"}, {"frequency_cm-1": 309, "symmetry": "Bu (⊥ b)", "relative_intensity": 0, "raman_active": false, "kinetic_energy": "O 62%, Mn 34%"}, {"frequency_cm-1": 309, "symmetry": "Bg", "relative_intensity": null, "raman_active": true, "kinetic_energy": "O 49%, Mn 47%"}, {"frequency_cm-1": 310, "symmetry": "Ag", "relative_intensity": null, "raman_active": true, "kinetic_energy": "Mn 49%, O 47%"}, {"frequency_cm-1": 315, "symmetry": "Au (∥ b)", "relative_intensity": 0, "raman_active": false, "kinetic_energy": "O 55%, Mn 36%"}, {"frequency_cm-1": 321, "symmetry": "Bg", "relative_intensity": null, "raman_active": true, "kinetic_energy": "O 86%"}, {"frequency_cm-1": 324, "symmetry": "Bu (⊥ b)", "relative_intensity": 0, "raman_active": false, "kinetic_energy": "O 97%"}, {"frequency_cm-1": 326, "symmetry": "Ag", "relative_intensity": null, "raman_active": true, "kinetic_energy": "O 59%, Mn 40%"}, {"frequency_cm-1": 330, "symmetry": "Ag", "relative_intensity": null, "raman_active": true, "kinetic_energy": "O 94%"}, {"frequency_cm-1": 330, "symmetry": "Au (∥ b)", "relative_intensity": 0, "raman_active": false, "kinetic_energy": "O 73%, Mn 21%"}, {"frequency_cm-1": 339, "symmetry": "Bg", "relative_intensity": null, "raman_active": true, "kinetic_energy": "O 67%, Mn 32%"}, {"frequency_cm-1": 341, "symmetry": "Bu (⊥ b)", "relative_intensity": 0, "raman_active": false, "kinetic_energy": "O 87%"}, {"frequency_cm-1": 341, "symmetry": "Au (∥ b)", "relative_intensity": 0, "raman_active": false, "kinetic_energy": "O 97%"}, {"frequency_cm-1": 349, "symmetry": "Ag", "relative_intensity": null, "raman_active": true, "kinetic_energy": "O 85%"}, {"frequency_cm-1": 351, "symmetry": "Au (∥ b)", "relative_intensity": 0, "raman_active": false, "kinetic_energy": "O 82%, Mn 16%"}, {"frequency_cm-1": 352, "symmetry": "Bg", "relative_intensity": null, "raman_active": true, "kinetic_energy": "O 65%, Mn 32%"}, {"frequency_cm-1": 357, "symmetry": "Bu (⊥ b)", "relative_intensity": 5, "raman_active": false, "kinetic_energy": "O 88%"}, {"frequency_cm-1": 362, "symmetry": "Ag", "relative_intensity": null, "raman_active": true, "kinetic_energy": "O 71%, Mn 27%"}, {"frequency_cm-1": 363, "symmetry": "Au (∥ b)", "relative_intensity": 0, "raman_active": false, "kinetic_energy": "O 89%"}, {"frequency_cm-1": 363, "symmetry": "Bu (⊥ b)", "relative_intensity": 8, "raman_active": false, "kinetic_energy": "O 73%, Mn 25%"}, {"frequency_cm-1": 367, "symmetry": "Bg", "relative_intensity": null, "raman_active": true, "kinetic_energy": "O 90%"}, {"frequency_cm-1": 380, "symmetry": "Bu (⊥ b)", "relative_intensity": 100, "raman_active": false, "kinetic_energy": "O 56%, Mn 43%"}, {"frequency_cm-1": 383, "symmetry": "Au (∥ b)", "relative_intensity": 0, "raman_active": false, "kinetic_energy": "O 78%, Mn 21%"}, {"frequency_cm-1": 383, "symmetry": "Bg", "relative_intensity": null, "raman_active": true, "kinetic_energy": "O 77%, Mn 21%"}, {"frequency_cm-1": 389, "symmetry": "Ag", "relative_intensity": null, "raman_active": true, "kinetic_energy": "O 65%, Mn 34%"}, {"frequency_cm-1": 413, "symmetry": "Bg", "relative_intensity": null, "raman_active": true, "kinetic_energy": "O 92%"}, {"frequency_cm-1": 414, "symmetry": "Au (∥ b)", "relative_intensity": 3, "raman_active": false, "kinetic_energy": "O 92%"}, {"frequency_cm-1": 421, "symmetry": "Bg", "relative_intensity": null, "raman_active": true, "kinetic_energy": "O 79%, Mn 20%"}, {"frequency_cm-1": 422, "symmetry": "Bu (⊥ b)", "relative_intensity": 0, "raman_active": false, "kinetic_energy": "O 52%, Mn 47%"}, {"frequency_cm-1": 423, "symmetry": "Ag", "relative_intensity": null, "raman_active": true, "kinetic_energy": "O 92%", "motion": "stretches Mn–O"}, {"frequency_cm-1": 432, "symmetry": "Bu (⊥ b)", "relative_intensity": 0, "raman_active": false, "kinetic_energy": "O 94%"}, {"frequency_cm-1": 436, "symmetry": "Ag", "relative_intensity": null, "raman_active": true, "kinetic_energy": "O 85%"}, {"frequency_cm-1": 437, "symmetry": "Au (∥ b)", "relative_intensity": 8, "raman_active": false, "kinetic_energy": "O 87%"}, {"frequency_cm-1": 442, "symmetry": "Ag", "relative_intensity": null, "raman_active": true, "kinetic_energy": "O 52%, Mn 47%"}, {"frequency_cm-1": 445, "symmetry": "Bu (⊥ b)", "relative_intensity": 30, "raman_active": false, "kinetic_energy": "O 90%"}, {"frequency_cm-1": 450, "symmetry": "Au (∥ b)", "relative_intensity": 5, "raman_active": false, "kinetic_energy": "O 88%"}, {"frequency_cm-1": 452, "symmetry": "Bu (⊥ b)", "relative_intensity": 3, "raman_active": false, "kinetic_energy": "O 94%"}, {"frequency_cm-1": 453, "symmetry": "Ag", "relative_intensity": null, "raman_active": true, "kinetic_energy": "O 85%", "motion": "stretches Mn–O"}, {"frequency_cm-1": 453, "symmetry": "Bg", "relative_intensity": null, "raman_active": true, "kinetic_energy": "O 96%"}, {"frequency_cm-1": 458, "symmetry": "Ag", "relative_intensity": null, "raman_active": true, "kinetic_energy": "O 80%, Mn 19%", "motion": "stretches Mn–O"}, {"frequency_cm-1": 460, "symmetry": "Au (∥ b)", "relative_intensity": 14, "raman_active": false, "kinetic_energy": "O 95%"}, {"frequency_cm-1": 460, "symmetry": "Bu (⊥ b)", "relative_intensity": 25, "raman_active": false, "kinetic_energy": "O 83%, Mn 17%"}, {"frequency_cm-1": 462, "symmetry": "Bg", "relative_intensity": null, "raman_active": true, "kinetic_energy": "O 82%, Mn 17%"}, {"frequency_cm-1": 466, "symmetry": "Au (∥ b)", "relative_intensity": 1, "raman_active": false, "kinetic_energy": "O 79%, Mn 20%"}, {"frequency_cm-1": 471, "symmetry": "Bg", "relative_intensity": null, "raman_active": true, "kinetic_energy": "O 88%"}, {"frequency_cm-1": 473, "symmetry": "Au (∥ b)", "relative_intensity": 3, "raman_active": false, "kinetic_energy": "O 79%, Mn 20%", "motion": "stretches Mn–O"}, {"frequency_cm-1": 473, "symmetry": "Bu (⊥ b)", "relative_intensity": 3, "raman_active": false, "kinetic_energy": "O 96%"}, {"frequency_cm-1": 477, "symmetry": "Ag", "relative_intensity": null, "raman_active": true, "kinetic_energy": "O 92%"}, {"frequency_cm-1": 478, "symmetry": "Bg", "relative_intensity": null, "raman_active": true, "kinetic_energy": "O 74%, Mn 25%", "motion": "stretches Mn–O"}, {"frequency_cm-1": 484, "symmetry": "Au (∥ b)", "relative_intensity": 22, "raman_active": false, "kinetic_energy": "O 81%, Mn 19%", "motion": "stretches Mn–O"}, {"frequency_cm-1": 485, "symmetry": "Bu (⊥ b)", "relative_intensity": 49, "raman_active": false, "kinetic_energy": "O 73%, Mn 27%", "motion": "stretches Mn–O"}, {"frequency_cm-1": 503, "symmetry": "Ag", "relative_intensity": null, "raman_active": true, "kinetic_energy": "O 72%, Mn 27%", "motion": "stretches Mn–O"}, {"frequency_cm-1": 515, "symmetry": "Bu (⊥ b)", "relative_intensity": 3, "raman_active": false, "kinetic_energy": "O 87%", "motion": "stretches Mn–O"}, {"frequency_cm-1": 522, "symmetry": "Ag", "relative_intensity": null, "raman_active": true, "kinetic_energy": "O 71%, Mn 28%", "motion": "stretches Mn–O"}, {"frequency_cm-1": 523, "symmetry": "Au (∥ b)", "relative_intensity": 0, "raman_active": false, "kinetic_energy": "O 66%, Mn 33%", "motion": "stretches Mn–O"}, {"frequency_cm-1": 532, "symmetry": "Bg", "relative_intensity": null, "raman_active": true, "kinetic_energy": "O 84%, Mn 16%", "motion": "stretches Mn–O"}, {"frequency_cm-1": 539, "symmetry": "Bu (⊥ b)", "relative_intensity": 3, "raman_active": false, "kinetic_energy": "O 79%, Mn 21%", "motion": "stretches Mn–O"}, {"frequency_cm-1": 543, "symmetry": "Bg", "relative_intensity": null, "raman_active": true, "kinetic_energy": "O 81%, Mn 18%", "motion": "stretches Mn–O"}, {"frequency_cm-1": 555, "symmetry": "Au (∥ b)", "relative_intensity": 2, "raman_active": false, "kinetic_energy": "O 78%, Mn 21%", "motion": "stretches Mn–O"}, {"frequency_cm-1": 564, "symmetry": "Ag", "relative_intensity": null, "raman_active": true, "kinetic_energy": "O 84%, Mn 16%", "motion": "stretches Mn–O"}, {"frequency_cm-1": 595, "symmetry": "Au (∥ b)", "relative_intensity": 42, "raman_active": false, "kinetic_energy": "O 83%, Mn 16%", "motion": "stretches Mn–O"}, {"frequency_cm-1": 595, "symmetry": "Bu (⊥ b)", "relative_intensity": 50, "raman_active": false, "kinetic_energy": "O 83%, Mn 17%", "motion": "stretches Mn–O"}, {"frequency_cm-1": 595, "symmetry": "Bg", "relative_intensity": null, "raman_active": true, "kinetic_energy": "O 71%, Mn 28%", "motion": "stretches Mn–O"}, {"frequency_cm-1": 598, "symmetry": "Ag", "relative_intensity": null, "raman_active": true, "kinetic_energy": "O 85%, Mn 15%", "motion": "stretches Mn–O"}, {"frequency_cm-1": 604, "symmetry": "Ag", "relative_intensity": null, "raman_active": true, "kinetic_energy": "O 85%", "motion": "stretches Mn–O"}, {"frequency_cm-1": 607, "symmetry": "Bg", "relative_intensity": null, "raman_active": true, "kinetic_energy": "O 86%", "motion": "stretches Mn–O"}, {"frequency_cm-1": 616, "symmetry": "Au (∥ b)", "relative_intensity": 24, "raman_active": false, "kinetic_energy": "O 88%", "motion": "stretches Mn–O"}, {"frequency_cm-1": 617, "symmetry": "Bu (⊥ b)", "relative_intensity": 25, "raman_active": false, "kinetic_energy": "O 91%", "motion": "stretches Mn–O"}, {"frequency_cm-1": 621, "symmetry": "Bg", "relative_intensity": null, "raman_active": true, "kinetic_energy": "O 84%, Mn 15%", "motion": "stretches Mn–O"}, {"frequency_cm-1": 639, "symmetry": "Au (∥ b)", "relative_intensity": 1, "raman_active": false, "kinetic_energy": "O 88%", "motion": "stretches Mn–O"}, {"frequency_cm-1": 661, "symmetry": "Bu (⊥ b)", "relative_intensity": 6, "raman_active": false, "kinetic_energy": "O 82%, Mn 17%", "motion": "stretches Mn–O"}, {"frequency_cm-1": 676, "symmetry": "Bg", "relative_intensity": null, "raman_active": true, "kinetic_energy": "O 84%, Mn 16%", "motion": "stretches Mn–O"}, {"frequency_cm-1": 683, "symmetry": "Ag", "relative_intensity": null, "raman_active": true, "kinetic_energy": "O 89%", "motion": "stretches Mn–O"}, {"frequency_cm-1": 695, "symmetry": "Au (∥ b)", "relative_intensity": 20, "raman_active": false, "kinetic_energy": "O 95%", "motion": "stretches Mn–O"}, {"frequency_cm-1": 718, "symmetry": "Bu (⊥ b)", "relative_intensity": 29, "raman_active": false, "kinetic_energy": "O 94%", "motion": "stretches Mn–O"}, {"frequency_cm-1": 732, "symmetry": "Ag", "relative_intensity": null, "raman_active": true, "kinetic_energy": "O 97%", "motion": "stretches Mn–O"}, {"frequency_cm-1": 780, "symmetry": "Bu (⊥ b)", "relative_intensity": 21, "raman_active": false, "kinetic_energy": "O 95%", "motion": "stretches Mn–O"}, {"frequency_cm-1": 782, "symmetry": "Bg", "relative_intensity": null, "raman_active": true, "kinetic_energy": "O 92%", "motion": "stretches Mn–O"}, {"frequency_cm-1": 816, "symmetry": "Au (∥ b)", "relative_intensity": 0, "raman_active": false, "kinetic_energy": "O 92%", "motion": "stretches Mn–O"}]}, "ground_state": {"method": "r²SCAN+U", "program": "dft", "energy_above_hull_meV_per_atom": 0, "magnetic_order": "antiferromagnetic"}, "notes_on_the_results": {"notes": ["The Born charges, as means over directions and each element's atoms, are 2.62 for Sr, 4.02 for Mn and −2.29 for O. A line's dipole needn't follow from the mean Born charges, since their principal values run from 1.67 to 3.45 for Sr, from 2.86 to 5.43 for Mn and from −5.34 to −1.03 for O."]}, "run_times": {"this_property": ["r²SCAN+U finite-difference Γ-point phonons with their ground state (52 atoms, 24 k-points, spin-polarised): 1.8 h on 16 vCPUs (Intel Xeon).", "r²SCAN+U single point with Berry-phase polarisation, 79 runs (52 atoms, 45 k-points, spin-polarised): 56 s to 4.6 min each on 16 vCPUs, summing to 2.7 h.", "HSE06 single point (52 atoms, 12 k-points, spin-polarised): 2.6 min on 16 vCPUs (AMD EPYC).", "HSE06 DFPT permittivity and Born charges with their ground state (52 atoms, 12 k-points, further k-points of its own for the field's response, spin-polarised): 45 min on 32 vCPUs (Intel Xeon).", "Together these used 98 vCPU-hours."]}}